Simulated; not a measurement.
{"formula": "Ba5Nb5O14", "space_group": "P2/m", "property": "electric field gradients and quadrupole couplings", "method": {"name": "r²SCAN", "program": "dft", "known_error": "In our tests on 74 crystals, none a known magnet or with a U, 83 quadrupole couplings lay typically 10% from the measured ones, but small ones can be far off, and in four salts with nearly degenerate d orbitals Fe's Mössbauer splittings were mostly 1.6 to 3 times too large."}, "notes": ["The gradients are for atoms at rest. Vzz is the tensor's principal value of largest size. A coupling is the size of eQVzz/h, for the isotope's tabulated quadrupole moment Q (Stone, IAEA, INDC(NDS)-0833, 2021). A site's number counts its element's sites in the structure's order.", "The gradients are those of the magnetic state, whose order, uneven filling of the orbitals or slight distortion can give a site a gradient or an asymmetry that the structure's symmetry forbids. Where it makes a site's atoms differ, the largest is given. An NQR line leaves out the hyperfine field of that order, which would split it.", "The remaining notes are on the crystal's structure and ground state.", "Without a U, r²SCAN can turn an insulating oxide or halide with moments into a metal.", "r²SCAN can give a metal moments that are too large, or that the real one lacks, and can choose the wrong order."], "caution": "Some of these results are doubtful; see the notes after them.", "structure": {"cell": {"a": 9.163, "b": 4.093, "c": 9.176, "beta": 90.1}, "sites": [["Ba", "1a", 0, 0, 0], ["Ba", "2m", 0.2003, 0, 0.6001], ["Ba", "2m", 0.3993, 0, 0.2006], ["Nb", "1h", 0.5, 0.5, 0.5], ["Nb", "2n", 0.0994, 0.5, 0.3003], ["Nb", "2n", 0.3012, 0.5, 0.9], ["O", "1e", 0.5, 0.5, 0], ["O", "1g", 0.5, 0, 0.5], ["O", "2m", 0.0975, 0, 0.3041], ["O", "2m", 0.3005, 0, 0.8998], ["O", "2n", 0.1006, 0.5, 0.796], ["O", "2n", 0.1992, 0.5, 0.0975], ["O", "2n", 0.2969, 0.5, 0.4028], ["O", "2n", 0.4053, 0.5, 0.7018]], "relaxed_in": "r²SCAN", "starting_structure": "a calculated one from the Alexandria database"}, "values": {"sites": {"Ba1": {"Vzz_1e21_V_per_m2": 0.99, "asymmetry": 0.43, "isotope": "137Ba", "quadrupole_coupling_size_MHz": 5.64, "highest_NQR_line_MHz": 2.91}, "Ba2": {"Vzz_1e21_V_per_m2": 1.85, "asymmetry": 0.07, "isotope": "137Ba", "quadrupole_coupling_size_MHz": 10.5, "highest_NQR_line_MHz": 5.28}, "Ba3": {"Vzz_1e21_V_per_m2": 0.88, "asymmetry": 0.15, "isotope": "137Ba", "quadrupole_coupling_size_MHz": 5.03, "highest_NQR_line_MHz": 2.52}, "Nb1": {"Vzz_1e21_V_per_m2": -0.84, "asymmetry": 0.86, "Vzz_axis": "towards a neighbouring O", "isotope": "93Nb", "quadrupole_coupling_size_MHz": 6.51, "highest_NQR_line_MHz": 1.02}, "Nb2": {"Vzz_1e21_V_per_m2": 6.4, "asymmetry": 0.01, "Vzz_axis": "towards a neighbouring O", "isotope": "93Nb", "quadrupole_coupling_size_MHz": 49.5, "highest_NQR_line_MHz": 8.26}, "Nb3": {"Vzz_1e21_V_per_m2": -0.72, "asymmetry": 0.85, "Vzz_axis": "at 18° to its shortest bond (to O)", "isotope": "93Nb", "quadrupole_coupling_size_MHz": 5.56, "highest_NQR_line_MHz": 0.869}, "O1": {"Vzz_1e21_V_per_m2": 0.65, "asymmetry": 0.44, "isotope": "17O", "quadrupole_coupling_size_MHz": 0.403, "highest_NQR_line_MHz": 0.117}, "O2": {"Vzz_1e21_V_per_m2": 0.75, "asymmetry": 0.52, "isotope": "17O", "quadrupole_coupling_size_MHz": 0.462, "highest_NQR_line_MHz": 0.132}, "O3": {"Vzz_1e21_V_per_m2": -1.48, "asymmetry": 0.94, "isotope": "17O", "quadrupole_coupling_size_MHz": 0.915, "highest_NQR_line_MHz": 0.244}, "O4": {"Vzz_1e21_V_per_m2": 0.72, "asymmetry": 0.27, "isotope": "17O", "quadrupole_coupling_size_MHz": 0.449, "highest_NQR_line_MHz": 0.133}, "O5": {"Vzz_1e21_V_per_m2": -0.84, "asymmetry": 0.9, "isotope": "17O", "quadrupole_coupling_size_MHz": 0.523, "highest_NQR_line_MHz": 0.14}, "O6": {"Vzz_1e21_V_per_m2": 1.3, "asymmetry": 0.29, "isotope": "17O", "quadrupole_coupling_size_MHz": 0.802, "highest_NQR_line_MHz": 0.237}, "O7": {"Vzz_1e21_V_per_m2": -0.82, "asymmetry": 0.84, "isotope": "17O", "quadrupole_coupling_size_MHz": 0.506, "highest_NQR_line_MHz": 0.137}, "O8": {"Vzz_1e21_V_per_m2": 1.02, "asymmetry": 0.45, "isotope": "17O", "quadrupole_coupling_size_MHz": 0.631, "highest_NQR_line_MHz": 0.182}}}, "ground_state": {"method": "r²SCAN", "program": "dft", "energy_above_hull_meV_per_atom": 69, "magnetic_order": "ferromagnetic", "kind_of_order_is_decided_in_this_method": false}, "notes_on_the_results": {"notes": ["At Nb1, a coarser mesh of k-points changes the gradient by 18%.", "At Nb3, a coarser mesh of k-points changes the gradient by 10%.", "By Löwdin's projections, Nb1's d orbitals hold 3.36 electrons, and dxy + dx²−y² − (dxz + dyz)/2 − dz² is +0.01, with z along the axis of Vzz; Nb2's d orbitals hold 3.46 electrons, and dxy + dx²−y² − (dxz + dyz)/2 − dz² is −0.27, with z along the axis of Vzz; Nb3's d orbitals hold 3.37 electrons, and dxy + dx²−y² − (dxz + dyz)/2 − dz² is −0.03, with z along the axis of Vzz. These counts move charge from anions to cations, so they compare only between sites with like neighbours, and to about 0.03 electron. A positive imbalance makes Vzz more positive, but uneven p orbitals, which aren't counted, often outweigh it.", "At Ba1, Ba2, Ba3, O1, O2, O3, O4, O5, O6, O7 and O8, a coarser mesh of k-points may change the gradient by up to a quarter, or by 0.04 × 10²¹ V/m² where it is small.", "Where the asymmetry is near 1, Vzz's sign and axis say little.", "The remaining notes are on the crystal's structure and ground state.", "The magnetic order is undecided, since the lowest states are too close to rank with confidence."]}, "run_times": {"this_property": ["r²SCAN single point with electric field gradients, 2 runs (24 atoms, spin-polarised): 95 s (252 k-points) and 3.7 min (550 k-points) on 16 vCPUs (AMD EPYC).", "r²SCAN single point (24 atoms, 252 k-points, spin-polarised): 1.9 min on 16 vCPUs (AMD EPYC).", "Together these used 1.9 vCPU-hours."]}}